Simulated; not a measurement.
{"formula": "Ba4SnTeBr2", "space_group": "P2/m", "property": "Bader charges", "method": {"name": "r²SCAN+rVV10, with Bader's analysis of the density", "program": "our DFT code", "known_error": "In our tests on over 100 crystals, our DFT code's and VASP's mean charges of an element differed by 0.01 e in the median, and by about 0.3 e at most, in perchlorates, where our DFT code's match a calculation with all the electrons."}, "notes": ["A Bader charge is not an oxidation state: in a salt it's usually smaller, and in an alloy it also counts how the atoms share the space.", "Our own script averages the atoms' charges, and gives any maximum of the density on a bond between two like atoms of a non-metal or metalloid to those atoms.", "Electrons between the atoms, as in an electride, count as an atom's unless the density has a maximum there.", "The values leave out spin–orbit coupling."], "caution": "The crystal's structure or ground state is in some doubt; see the notes after the results.", "structure": {"cell": {"a": 8.17, "b": 5.001, "c": 8.676, "beta": 110.68}, "sites": [["Ba", "2m", 0.2409, 0, 0.7575], ["Ba", "2n", 0.2411, 0.5, 0.2396], ["Sn", "1a", 0, 0, 0], ["Te", "1f", 0, 0.5, 0.5], ["Br", "1e", 0.5, 0.5, 0], ["Br", "1g", 0.5, 0, 0.5]], "relaxed_in": "r²SCAN+rVV10", "starting_structure": "a calculated one from the Alexandria database"}, "values": {"mean_charges_e": {"Ba": 1.32, "Sn": -2.06, "Te": -1.43, "Br": -0.89}, "mean_basin_volumes_Å3": {"Ba": 31.7, "Sn": 60.6, "Te": 56.0, "Br": 44.1}}, "ground_state": {"method": "r²SCAN+rVV10", "program": "our DFT code", "energy_above_hull_meV_per_atom": 51, "magnetic_order": "none"}, "notes_on_the_results": {"notes": ["The remaining notes are on the crystal's structure and ground state.", "The ground state's bands, in r²SCAN+rVV10, touch or overlap only slightly, and that functional can close a real gap."]}, "run_times": {"this_property": ["Our DFT code, r²SCAN+rVV10 single point with Bader charges (8 atoms, 270 k-points): 20 s on 16 vCPUs (Intel Xeon)."]}}